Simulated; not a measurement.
{"formula": "Ba2LaOsO6", "space_group": "Fm-3m", "property": "magnetic ground state among collinear orders", "method": {"name": "r²SCAN", "program": "dft", "known_error": "On insulators without a U in our tests, it told rightly whether a magnet has a net moment or is an antiferromagnet in 124 of 135, missed measured ordered moments by 0.4 μB on average, and gave an order to 9 of 22 that really have none. Its competing phases and elements may have used any of our builds. Put on one zero, their energies agreed within 0.13 meV per atom in nine of ten, but about one magnetic run in fifty ended in another state."}, "notes": ["The moments are spins alone, and a site's is that within a sphere whose radius is about 0.4 of its atom's shortest bond. That holds only a third to three quarters of a 4d or 5d ion's spin.", "The values with spin–orbit coupling rest on a further run, with no atom moved and the spins started along c. All the others leave it out.", "The magnetic orders were compared without spin–orbit coupling, which is strong on Os, and can change which is lowest."], "caution": "Some of these results are doubtful; see the notes after them.", "structure": {"cell": {"a": 8.602}, "sites": [["Ba", "8c", 0.25, 0.25, 0.25], ["La", "4a", 0, 0, 0], ["Os", "4b", 0.5, 0.5, 0.5], ["O", "24e", 0.2722, 0, 0]], "relaxed_in": "r²SCAN", "starting_structure": "a calculated one from the Open Quantum Materials Database"}, "values": {"magnetic_order": "antiferromagnetic", "kind_of_order_is_decided_in_this_method": true, "net_moment_μB_per_formula_unit": 0.0, "site_moments_μB": {"Os": [1.35, -1.35], "O": [0.09, -0.09]}, "with_spin_orbit": {"sizes_of_spin_moments_μB": {"Os": 1.3}}, "without_it_on_the_same_k_points": {"sizes_of_spin_moments_μB": {"Os": 1.35}}, "list_of_orders": [{"order": "the ground state's order (spins opposed in 2/3 of the Os–Os pairs at 6.09 Å)", "energy_meV_per_magnetic_atom": -61}, {"order": "spins opposed in half of the Os–Os pairs at 6.09 Å", "energy_meV_per_magnetic_atom": -48}, {"order": "parallel spins", "energy_meV_per_magnetic_atom": 0}, {"order": "no moments", "energy_meV_per_magnetic_atom": 811}]}, "ground_state": {"method": "r²SCAN", "program": "dft", "energy_above_hull_meV_per_atom": 6}, "notes_on_the_results": {"notes": ["By their coarse meshes of k-points, the list's energies can be several meV off.", "The crystal lies 6 meV per atom above another structure of this formula, one from our own calculations in space group C2/m.", "Spins are opposed in 2/3 of the Os–Os pairs at 6.08 Å and in none at 8.60 Å. The spins form alternating (100) layers, 4.3 Å apart. With its spins parallel, the net moment is 3.00 μB per formula unit, which counts the spin outside the spheres too.", "This is the lowest state found from four collinear starts. The list's distances and energies, per Os, are from rougher runs with fewer k-points, on the structure relaxed from parallel spins. With the two compared states relaxed and with the full k-points, this state lies 61 meV per Os below parallel spins. In the list, the state at +811 is a metal.", "Without a U, the gap in r²SCAN of a compound with moments on an open d shell can be several times too narrow."]}}